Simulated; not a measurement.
{"formula": "In2CrF5", "space_group": "P-1", "property": "refractive index and optical absorption", "method": {"name": "r²SCAN+U by independent particles, moved to HSE06's gap, without excitons, local fields, phonons or spin–orbit coupling", "program": "dft", "known_error": "We have no test on magnets, and in our tests on 54 other crystals with direct gaps over 1.2 eV, it missed the refractive index measured below the gap by 3% on average."}, "notes": ["In a magnet one shift for all transitions is crude, and those within an ion's own shell, which colour many such crystals, are missing. Local fields would lower the index and the absorption most for light polarised perpendicular to its layers. In our tests on four layered semiconductors, that index less the one within the layers was 0.2 to 0.6 too high, so a large birefringence may be half the real one, and a small one many times too small or of the wrong sign.", "Spin–orbit coupling, which is left out, may change the gap and this spectrum.", "The onsets share the error of HSE06's gap. In our tests on 44 magnetic insulators of 3d metals, HSE06 missed the measured gap, mostly an edge of absorption, by 0.7 eV on average, and was usually too wide.", "Coordinates of k are in the reciprocal axes of the conventional cell.", "The remaining notes are on the crystal's structure and ground state.", "In our tests on five chlorides and bromides, the gap in r²SCAN with a U was up to 1.5 eV too narrow. We have tested no fluoride, whose gap may be several eV too narrow.", "r²SCAN+U can choose the wrong magnetic order, or give one to a crystal that really has none."], "caution": "Some of these results are doubtful; see the notes after them.", "values": {"refractive_index_at_long_wavelengths": 2.07, "electronic_permittivity": 4.29, "refractive_index_at_589_nm": 2.24, "refractive_index_at_589_nm_by_polarisation": {"nearly perpendicular to the ab plane": 2.08, "at 39° from a": 2.18, "at 30° from b": 2.43}, "birefringence_at_long_wavelengths": 0.244, "birefringence_at_589_nm": 0.356, "abbe_number": null, "onset_of_direct_absorption_at_1_per_μm_eV": 1.8, "onset_above_band_gap_eV": 0.23, "onset_of_direct_absorption_at_10_per_μm_eV": 3.02, "direct_absorption_at_589_nm_per_μm": 0.84, "efficiency_of_an_ideal_solar_cell_0.5_μm_thick_by_direct_absorption_percent": 18.7}, "structure": {"cell": {"a": 5.46, "b": 7.249, "c": 7.869, "alpha": 112.44, "beta": 105.66, "gamma": 99.53}, "sites": [["In", "2i", 0.3159, 0.1091, 0.6674], ["In", "2i", 0.3806, 0.6386, 0.6809], ["Cr", "1a", 0, 0, 0], ["Cr", "1c", 0, 0.5, 0], ["F", "2i", 0.1353, 0.3819, 0.7964], ["F", "2i", 0.1384, 0.773, 0.0149], ["F", "2i", 0.1623, 0.1577, 0.2769], ["F", "2i", 0.3222, 0.1284, 0.982], ["F", "2i", 0.3377, 0.5576, 0.1966]], "relaxed_in": "r²SCAN+U (U = 1 eV on Cr)", "starting_structure": "a guess, made by putting other elements into another crystal's structure, and relaxing or resizing it with learned potentials"}, "ground_state": {"method": "r²SCAN+U", "program": "dft", "energy_above_hull_meV_per_atom": 9, "magnetic_order": "ferromagnetic", "kind_of_order_is_decided_in_this_method": false}, "notes_on_the_results": {"notes": ["Every transition is moved up by 0.69 eV, which makes the least direct gap 1.62 eV, as in HSE06. The band gap in HSE06 is 1.57 eV, and without phonons nothing is absorbed between the two.", "The transition across r²SCAN+U's least direct gap, at the zone-boundary point k = (0, 0, 0.5), is forbidden or nearly so: its Kane energy 2|p|²/m is under 0.01 eV. The first transition at that point whose mean Kane energy is 1 eV or more lies 1.38 eV higher.", "Some polarisation reaches 1 per μm at 1.72 eV, and at 2.59 eV all of them do, a spread of 0.87 eV. The first polarisation lies at 41° from b and the last at 59° from c, 83° apart. In between, the strongest absorption falls back to 1.5 per μm, at 2.28 eV.", "Up to 9 eV, the mean ε₂, smoothed, has a peak of 4.8 at 5.6 eV.", "Light of 589 nm lies above the direct gap, so the index there is the real part of a complex one, which we haven't tested and which can change fast with the wavelength. The mean index rises by 0.2298 from 656 to 486 nm, for an Abbe number of 5.4, which doesn't count, since the crystal absorbs at or near those wavelengths.", "Sunlight (AM1.5G) offers 26.5 mA/cm² above the band gap of 1.57 eV, of which a film 500 nm thick on a mirror, with no reflection at its front, absorbs 16.2. With only the radiative loss of a perfect absorber with that gap, a film's efficiency would be 18.7%.", "The remaining notes are on the crystal's structure and ground state.", "The magnetic order is undecided, since the lowest states are too close to rank with confidence.", "The gap depends on the order: in r²SCAN+U and on the same k-points, another state, with opposed spins and no net moment, has a gap that is 0.12 eV wider."]}, "run_times": {"this_property": ["HSE06 single point with band energies (16 atoms, 36 k-points, bands at 3 k-points, spin-polarised): 61 s on 16 vCPUs (AMD EPYC).", "r²SCAN+U single point with independent-particle optics, 2 runs (16 atoms, 240 k-points, spin-polarised): 83 s (1 k-point for the optics, 32 empty bands) and 30 min (64 empty bands) on 16 vCPUs (AMD EPYC).", "Together these used 8.8 vCPU-hours."]}}